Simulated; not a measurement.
{"formula": "LaNi3", "space_group": "R-3m", "property": "orbital make-up of the electronic states", "method": {"name": "r²SCAN, with Löwdin's projections of the states", "program": "our DFT code", "known_error": "In our tests on 61 crystals, our DFT code and VASP agreed within 0.05 eV on a centre and 1 point on a share nine times in ten, but another choice of orbitals often changes a share by 10 to 60% of itself, and typically moves a centre by 0.1 eV, or by 0.3 for an early metal's d and 0.7 for a metal's p."}, "notes": ["Our DFT code projects the states on free atoms' orbitals, made orthogonal by Löwdin's method, and our own script averages over energy, so counts and shares are approximate.", "A shell's centre is the mean energy of the middle 80% of its filled states, over all its element's atoms, and its marks are the means around their 10% and 90% points. Its count includes its share of the bonds, so a formally empty shell has one too.", "Energies are from the Fermi level, and states are counted down to −12 eV, or −17 for La 5d. A shell may have gaps between its marks, so its centre is a mean and needn't be a level. Weight in a distant band can pull a mark far out, and the centre too.", "Densities of states are of both spins, and are converged to about 5%, except beside narrow peaks and in dips. Those at the Fermi level are averaged over about 0.1 eV, so beside a steep edge they take in its tail.", "The rest of the states lies in shells that aren't named, such as most elements' outer s, or in no orbital, as between the atoms. Most metals' empty p shells aren't projected on, so their neighbours' counts and shares take in part of that weight.", "The d shell of La is wide enough to take in part of the neighbours' states, so its weight in the filled states and at the Fermi level can be too high.", "The f shell of La is empty in the free atom, so its count is mixed in from other states, and its weight in the filled states and at the Fermi level depends much on the projection.", "The remaining notes are on the crystal's structure and ground state.", "A crystal with this formula and space group has been made, but this one began from another, predicted structure, and needn't have the same arrangement of atoms."], "caution": "The crystal's structure or ground state is in some doubt; see the notes after the results.", "values": {"filled_shells": {"La 5d": {"electrons_per_atom": 2.3, "centre_eV": -2.63, "lower_mark_eV": -4.8, "upper_mark_eV": -0.8}, "La 4f": {"electrons_per_atom": 0.2, "centre_eV": -1.89, "lower_mark_eV": -3.4, "upper_mark_eV": -0.7}, "Ni 3d": {"electrons_per_atom": 8.8, "centre_eV": -1.93, "lower_mark_eV": -3.5, "upper_mark_eV": -0.7}}, "states_at_the_fermi_level_per_eV_per_atom": 0.87, "mean_states_per_eV_per_atom_in_ranges_from_the_fermi_level": {"−1.5 to 0 eV": 1.77, "−0.3 to 0 eV": 0.78, "0 to 0.3 eV": 0.79, "0 to 1.5 eV": 0.75}, "shares_at_the_fermi_level_percent": {"Ni 3d": 68, "La 5d": 16, "La 4f": 1, "the rest": 15}, "states_at_the_fermi_level_per_eV_per_atom_of_its_element": {"La 5d": 0.54, "La 4f": 0.048, "Ni 3d": 0.79}}, "structure": {"cell": {"a": 4.102, "c": 14.097}, "sites": [["La", "3a", 0, 0, 0], ["Ni", "3b", 0, 0, 0.5], ["Ni", "6c", 0, 0, 0.1877]], "relaxed_in": "r²SCAN", "starting_structure": "a calculated one from the Alexandria database"}, "ground_state": {"method": "r²SCAN", "program": "our DFT code", "energy_above_hull_meV_per_atom": 23, "magnetic_order": "ferromagnetic", "kind_of_order_is_decided_in_this_method": false}, "notes_on_the_results": {"notes": ["Within 1.5 eV of the Fermi level the density of states, per eV and atom and averaged over about 0.1 eV, is highest (2.87) at −0.85 eV. Within 1.5 eV of the Fermi level it is lowest (0.59) at +0.60 eV.", "The remaining notes are on the crystal's structure and ground state.", "Another structure of this formula, a measured one (COD 1539220) in space group R-3m too but with its atoms arranged differently, lies 16 meV per atom below the crystal.", "The magnetic order is undecided, since the lowest states are too close to rank with confidence. DFT often gives a metal weak moments that the real one lacks, so this one's may not be real."]}, "run_times": {"this_property": ["Our DFT code, r²SCAN single point with density of states (4 atoms, 10×10×10 k-mesh, 19×19×19 k-mesh for the density of states, spin-polarised): 51 s on 16 vCPUs (Intel Xeon)."]}}